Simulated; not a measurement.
{"formula": "Ba2Pt", "space_group": "R-3m", "property": "Raman spectrum", "method": {"name": "harmonic modes at Γ, from force constants by displacements in r²SCAN+rVV10", "program": "The DFT code, with our own scripts for the modes and their symmetries", "known_error": "In our tests on 8 metals, half of 23 measured Raman lines were met within 2.1%, but three were 13 to 15% off."}, "notes": ["The lines' areas aren't calculated.", "The k-points can move a metal's low modes far: in our tests a denser mesh raised one by half in one metal, and made a large imaginary one real in another.", "The values leave out spin–orbit coupling."], "caution": "Some of these results are doubtful; see the notes after them.", "values": {"lines_allowed_by_symmetry": 2, "strongest_line_cm-1": null, "strongest_line_percent_of_area": null, "strongest_line_efficiency_1e-9_per_cm_per_sr": null, "total_efficiency_1e-9_per_cm_per_sr": null, "lines": [{"frequency_cm-1": 65, "symmetry": "Eg", "kinetic_energy_and_motion": "Ba 100%"}, {"frequency_cm-1": 105, "symmetry": "A1g", "kinetic_energy_and_motion": "Ba 100%"}], "optical_modes_by_where_symmetry_allows_them": {"Raman": "A1g + Eg", "infrared": "A2u + Eu"}}, "structure": {"cell": {"a": 4.553, "c": 22.26}, "sites": [["Ba", "6c", 0, 0, 0.2583], ["Pt", "3a", 0, 0, 0]], "relaxed_in": "r²SCAN+rVV10", "starting_structure": "a calculated one from the Materials Cloud three-dimensional crystals database, as copied in the data set Massive Atomic Diversity"}, "ground_state": {"method": "r²SCAN+rVV10", "program": "dft", "energy_above_hull_meV_per_atom": 0, "magnetic_order": "none"}, "notes_on_the_results": {"notes": ["In r²SCAN+rVV10 the crystal has no gap, so any laser would be in resonance.", "A separate calculation of its harmonic spectrum, by frozen waves, found no imaginary mode at its own wavevectors.", "The remaining notes are on the crystal's structure and ground state.", "Only estimates put some other structures of this formula higher, so one may still be lower. They rest partly on a stored DFT result in the DFT code's r²SCAN, shifted by a fit to the scale of the DFT code's r²SCAN+rVV10, and partly on a structure that a learned potential relaxed, and DFT didn't."]}, "run_times": {"this_property": ["r²SCAN+rVV10 finite-difference Γ-point phonons with their ground state (3 atoms, 1,728 k-points): 92 s on 16 vCPUs (AMD EPYC)."]}}